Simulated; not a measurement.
{"formula": "CaMg2Zn2Sn2", "space_group": "R-3m", "property": "Bader charges", "method": {"name": "r²SCAN, with Bader's analysis of the density", "program": "our DFT code", "known_error": "In our tests on over 100 crystals, our DFT code's and VASP's mean charges of an element differed by 0.01 e in the median, and by about 0.3 e at most, in perchlorates, where our DFT code's match a calculation with all the electrons."}, "notes": ["A Bader charge is not an oxidation state: in a salt it's usually smaller, and in an alloy it also counts how the atoms share the space.", "Our own script averages the atoms' charges, and gives any maximum of the density on a bond between two like atoms of a non-metal or metalloid to those atoms.", "Electrons between the atoms, as in an electride, count as an atom's unless the density has a maximum there.", "The values leave out spin–orbit coupling.", "The remaining notes are on the crystal's structure and ground state.", "r²SCAN puts grey tin, the reference for Sn, about 0.1 eV per atom too far below white tin, the metal (against the real difference in Mehl et al., arXiv:2010.07168). So a metal's formation energy can be about 0.1 eV too high for each Sn atom, as our fit to measured intermetallics also finds, with a wide scatter. That changes its energy above the hull only where elemental Sn is a competing phase."], "values": {"mean_charges_e": {"Ca": 1.38, "Mg": 1.53, "Zn": -0.66, "Sn": -1.56}, "mean_basin_volumes_Å3": {"Ca": 16.2, "Mg": 6.7, "Zn": 22.3, "Sn": 41.6}}, "structure": {"cell": {"a": 4.635, "c": 25.367}, "sites": [["Ca", "3a", 0, 0, 0], ["Mg", "6c", 0, 0, 0.1384], ["Zn", "6c", 0, 0, 0.4486], ["Sn", "6c", 0, 0, 0.2571]], "relaxed_in": "r²SCAN", "starting_structure": "a calculated one from the Alexandria database"}, "ground_state": {"method": "r²SCAN", "program": "our DFT code", "energy_above_hull_meV_per_atom": 101, "magnetic_order": "none"}, "run_times": {"this_property": ["Our DFT code, r²SCAN single point with Bader charges (7 atoms, 578 k-points): 18 s on 4 vCPUs (AMD EPYC)."]}}